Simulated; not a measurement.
{"formula": "Ba2AgZn2", "space_group": "Amm2", "property": "relaxed structure and formation energy", "method": {"name": "r²SCAN", "program": "dft", "known_error": "On alloys and other crystals with few anions or none in our tests, it missed measured formation enthalpies by 0.05 eV per atom and volumes by 1.5% on average. Its competing phases and elements may have used any of our builds. Put on one zero, their energies agreed within 0.13 meV per atom in nine of ten, but about one magnetic run in fifty ended in another state."}, "notes": ["The hull is built from a list of measured and predicted phases of these elements, in the same method. Most of those were relaxed by a learned potential and then loosely by DFT, which in a few left the potential's cell as it was.", "In our tests the cohesive energies of 22 transition metals missed by 0.4 eV per atom on average, and a compound carries its elements' errors in proportion.", "The states at the Fermi level are averaged over about 0.1 eV.", "A label such as Ba1 counts that element's sites, in the structure's order.", "The formation energy is relative to bcc Ba, fcc Ag and hcp Zn."], "structure": {"cell": {"a": 4.324, "b": 4.478, "c": 16.026}, "sites": [["Ba", "2a", 0, 0, 0], ["Ba", "2a", 0, 0, 0.237], ["Ag", "2b", 0.5, 0, 0.413], ["Zn", "2b", 0.5, 0, 0.6175], ["Zn", "2b", 0.5, 0, 0.8256]], "relaxed_in": "r²SCAN", "before_relaxation": {"source": "a calculated one from the Alexandria database", "space_group": "Amm2", "cell": {"a": 4.354, "b": 4.515, "c": 16.195}, "sites": [["Ba", "2a", 0, 0, 0], ["Ba", "2a", 0, 0, 0.2384], ["Ag", "2b", 0.5, 0, 0.415], ["Zn", "2b", 0.5, 0, 0.6178], ["Zn", "2b", 0.5, 0, 0.8246]]}}, "values": {"formation_energy_eV_per_atom": -0.177, "energy_above_hull_meV_per_atom": 66, "cohesive_energy_eV_per_atom": 2.15, "band_gap_eV": 0.0, "states_at_fermi_level_per_eV_per_atom": 0.61, "unenhanced_sommerfeld_coefficient_mJ_per_K2_per_mol_of_atoms": 1.45, "density_g_per_cm3": 5.49, "volume_Å3_per_atom": 31.04, "magnetic_order": "none", "dimensions_of_bonding": 3, "is_polar": true, "nearest_neighbours_Å": {"Ag–Zn": 2.64, "Ba–Ag": 3.41, "Ba–Zn": 3.42}, "neighbours": {"Ba1": "4 Ag at 3.41 Å, 6 Zn (2 at 3.53 and 4 at 3.64 Å) and 1 Ba at 3.80 Å", "Ba2": "8 Zn (4 at 3.42 and 4 at 3.66 Å), 2 Ag at 3.55 Å and 1 Ba at 3.80 Å", "Ag": "3 Zn (2 at 2.64 and 1 at 3.28 Å, the nearest two 116° apart) and 6 Ba (4 at 3.41 and 2 at 3.55 Å)", "Zn1": "1 Ag at 3.28 Å, 1 Zn at 3.34 Å and 8 Ba (4 at 3.64 and 4 at 3.66 Å)", "Zn2": "2 Ag at 2.64 Å (116° apart), 1 Zn at 3.34 Å and 6 Ba (4 at 3.42 and 2 at 3.53 Å)"}, "lowest_mixture_of_other_formulas": [{"formula": "Ba2Zn3", "space_group": "Immm", "share_of_atoms": 0.429, "formation_energy_eV_per_atom": -0.215, "structure_is_from": "Alexandria"}, {"formula": "BaAg", "space_group": "Pnma", "share_of_atoms": 0.4, "formation_energy_eV_per_atom": -0.267, "structure_is_from": "the Materials Project"}, {"formula": "BaZn5", "space_group": "Cmcm", "share_of_atoms": 0.171, "formation_energy_eV_per_atom": -0.26, "structure_is_from": "the Materials Project"}], "energy_above_that_mixture_meV_per_atom": 66}, "notes_on_the_results": {"notes": ["DFT reaches this structure both by itself and after a learned potential has taken the relaxation's first steps. No distortion of lower symmetry was looked for, except any that an order of spins or orbitals brings, so the crystal may be unstable against one.", "Another structure of this formula, one from Alexandria in space group C2/m, lies 31 meV per atom below the crystal. That structure has a formation energy of −0.208 eV per atom and 31.6 Å³ per atom, and is listed with 10 atoms in its primitive cell. On its own mesh of k-points, that structure's gap is zero in r²SCAN.", "No lower state came from starting with parallel spins."]}, "run_times": {"relaxation_and_ground_state": ["The learned potential PET-MAD, first guess at the structure, which DFT may not use (5 atoms): 10 s on 4 vCPUs (AMD EPYC).", "r²SCAN single point, 6 runs (5 atoms): from 9 s (224 k-points, light settings) to 39 s (224 k-points, spin-polarised, light settings) on 4 vCPUs (Intel Xeon), summing to 2.1 min.", "r²SCAN relaxation, 3 runs (5 atoms): from 7 s (576 k-points, 3 steps) to 32 s (280 k-points, spin-polarised, 6 steps) on 16 vCPUs, summing to 51 s.", "r²SCAN relaxation, 3 runs (5 atoms): from 17 s (280 k-points, 2 steps) to 35 s (100 k-points, spin-polarised, 4 steps) on 4 vCPUs (Intel Xeon), summing to 81 s.", "r²SCAN single point with band energies (5 atoms, 270 k-points, bands at 262 k-points): 12 s on 16 vCPUs (Intel Xeon).", "Together these used 31 vCPU-minutes."]}}